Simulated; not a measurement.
{"formula": "Ba2ScWO6", "space_group": "R-3m", "property": "effective masses", "method": {"name": "r²SCAN+U without spin–orbit coupling or phonons, as the bare bands' conductivity masses, averaged over each edge's carriers at 300 K", "program": "The DFT code and BoltzTraP2 26.3.1", "known_error": "We have no test on magnets, whose masses depend strongly on the functional and the U."}, "notes": ["A carrier's mass is the harmonic mean over directions.", "The distance to the next band is the least at one k-point, among the states within 0.1 eV of the edge.", "The masses are averaged over magnetic domains.", "Spin–orbit coupling on its heavy atoms can change the masses markedly.", "The moments are held in their order, which a real crystal may have lost at 300 K. Another order, even of nearly the same energy, can halve or double a heavy mass.", "These masses can depend strongly on the U, and with the same U two codes differed by a quarter in one of our tests. Real carriers in such a crystal may hop as small polarons, which are left out.", "The remaining notes are on the crystal's structure and ground state.", "The gap in r²SCAN+U may be too narrow, but a U on Mo or W can also open a gap in a crystal that is really a metal.", "The magnetic orders were compared without spin–orbit coupling, which is strong on W, and can change which is lowest.", "r²SCAN+U can choose the wrong magnetic order, or give one to a crystal that really has none.", "A U can give moments to a compound with one d electron that really has none, as it does the metal SrVO₃, and VO₂, whose ions really pair.", "With a U, an order of the d orbitals can distort a crystal far more than it really does."], "caution": "Some of these results are doubtful; see the notes after them.", "structure": {"cell": {"a": 5.835, "c": 14.033}, "sites": [["Ba", "6c", 0, 0, 0.2511], ["Sc", "3a", 0, 0, 0], ["W", "3b", 0, 0, 0.5], ["O", "18h", 0.1625, 0.8375, 0.5793]], "relaxed_in": "r²SCAN+U (U = 3 eV on W)", "starting_structure": "a calculated one, made by putting other elements into a structure from the Materials Project or the Crystallography Open Database and relaxing it with the learned potential PET-OMat"}, "values": {"electron_mass_mₑ": 0.82, "electron_masses_by_direction_mₑ": {"in the ab plane": 0.85, "along c": 0.76}, "electron_density_of_states_mass_mₑ": 1.3, "effective_density_of_conduction_states_at_300_K_per_cm3": 3.8e+19, "distance_to_the_next_conduction_band_of_its_spin_eV": 0.0, "hole_mass_mₑ": 2.6, "hole_masses_by_direction_mₑ": {"in the ab plane": 3.0, "along c": 2.0}, "hole_density_of_states_mass_mₑ": 5.3, "effective_density_of_valence_states_at_300_K_per_cm3": 3.1e+20, "distance_to_the_next_valence_band_of_its_spin_eV": 2.44}, "ground_state": {"method": "r²SCAN+U", "program": "dft", "energy_above_hull_meV_per_atom": 14, "magnetic_order": "antiferromagnetic"}, "notes_on_the_results": {"notes": ["Two bands of one spin meet at the conduction bottom.", "The magnetic cell is twice as large as the crystal's primitive cell. That folds the bands, so the next band can be the same one, brought from another wavevector.", "The remaining notes are on the crystal's structure and ground state.", "The crystal's relaxation began in space group I4/mmm with 10 atoms in the primitive cell, and didn't keep that symmetry.", "The lowest calculated mixture of competing phases rests on the fitted energy of W, with which that metal's compounds are usually off by 0.1 eV for each of its atoms, and seldom by over 0.3. Alloys and other metal-rich compounds of W are left out in r²SCAN+U, and one of them might lower the mixture."]}, "run_times": {"this_property": ["r²SCAN+U single point with band energies, 6 runs (20 atoms, 168 k-points, spin-polarised): from 26 s (bands at 1 k-point) to 89 s (bands at 308 k-points) on 16 vCPUs (AMD EPYC), summing to 5.7 min.", "BoltzTraP2, band interpolation and Boltzmann transport (20 atoms, 6 bands, 635 irreducible k-points): 9 s on 4 vCPUs (AMD EPYC).", "Together these used 91 vCPU-minutes."]}}